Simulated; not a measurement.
{"molecule": "PCl2Br", "what": "The cross section and rate for the ionisation of bromodichlorophosphine by electrons, with its polarisability, in the gas", "formula": "BrCl2P", "about": "Each species is calculated as one molecule in vacuum, in its lowest form found. Molecules are chosen to fill series, and some have never been made.", "series": ["The ions of MCl2Br, in the gas", "The ions of PBrX2, in the gas", "The ions of PCl2X, in the gas", "The ions of PClₙBr, in the gas", "The ions of PCl₃₋ₙBrₙ, in the gas"], "method": {"structure": "The lowest form found of the neutral, a singlet, from starts that the learned potential OrbMol-v2 proposed. It was relaxed in ωB97X-D3(BJ), in PySCF.", "cross_section": "The binary-encounter-Bethe (BEB) model of Kim and Rudd (Phys. Rev. A 50, 3954), a formula with no fitted constant, on the binding and kinetic energies of Hartree–Fock orbitals from PySCF 2.15.1. Those are in def2-TZVP. The level with the largest share (94%) of the orbital that ωB97X-D3(BJ)'s ion lacks is moved to ωB97M-V's vertical ionisation energy, as is any that lies above that, and the others keep Hartree–Fock's energies, which are often too deep. The rates depend strongly on those levels, so they're rougher than the peak. It's the total over all the ions that a collision gives, but leaves out excitation followed by autoionisation. Orbitals of like energies are listed together. Atoms beyond Ne have that basis uncontracted, and SBKJC core potentials, after Huo and Kim (Chem. Phys. Lett. 319, 576). Ionisation from those cores is left out.", "on_G₀W₀'s_levels": "The same sum, on ωB97X-D3(BJ)'s orbitals in that basis, with their binding energies from PySCF's G₀W₀ (density-fitted, by analytic continuation), and with no level moved. Each estimates a band of the photoelectron spectrum, without spin–orbit coupling, though beyond about 20 eV a real band often breaks up into satellites. Levels that DFT puts deeper than 40 eV only keep DFT's energies, and are marked so. A level's make-up is Löwdin's, in the free atoms' orbitals.", "dipole_and_polarisability": "ωB97M-V without its VV10 term, in PySCF, with all electrons in x2c-TZVPPall and diffuse functions. The polarisability is the electronic part alone, from the dipole in small static fields."}, "checks_against_measurements": ["On 13 measured peak cross sections of main-group molecules (etchants, CO2 and halides of Si, Ga, Ge and Sn), BEB on Hartree–Fock's levels is off by a mean of 1.54 Å² (20.6%), and it misses the limits that were set beforehand (20% in values, 50% in their differences, and 85% of those with the right sign). Its mean signed error is -9.8%, and its largest is 3.71 Å². Its differences between related molecules are 38% off, and 10 of the 11 that are clearly not zero have the right sign. On those 13, BEB on G₀W₀'s levels is off by 22.7%, and misses the limits too. On 7 more (alcohols, oxides of nitrogen and C2H2), which are too few to judge, the two are off by 12.5% and 20.6%, or 16.1% and 19.5% with a rough value for SiMe4.", "The rates, and the cross sections away from the peak, aren't checked.", "On 240 measured photoelectron bands up to 20 eV, of 50 small closed-shell molecules with no metal (matched in order), G₀W₀ is off by a mean of 0.24 eV (1.6%) and at most 1.0 eV, which passes the limit of 3% that was set beforehand. On 58 measured first bands of closed shells, many with heavy atoms, G₀W₀ is off by a mean of 0.15 eV (1.3%) and at most 0.5 eV, which passes the limit of 3% that was set beforehand. Radicals' aren't checked.", "On 16 measured polarisabilities (of hydrides, halides, three metallocenes and OsO4), ωB97M-V is off by a mean of 0.31 Å³ (3.6%), which passes the limit of 6% that was set beforehand, as do its trends. Its mean signed error is -2.2%, and its largest is 0.93 Å³. Its differences between related molecules are 11% off, and 23 of the 23 that are clearly not zero have the right sign."], "vertical_ionisation_energy_eV": {"ωB97M-V": 10.2, "PBE0-D3(BJ)": 10.05, "r²SCAN-D4": 9.93, "B2GP-PLYP-D3(BJ)": 10.13, "CCSD(T)": 10.23}, "Hartree–Fock_orbitals_[binding_eV,kinetic_eV,electrons]": [[10.6, 20.8, 2, "moved to the ionisation energy"], [11.9, 20.7, 4], [12.8, 25.1, 2], [13.6, 22.1, 4], [15.2, 18.2, 2], [15.8, 19.2, 2], [16.3, 21.8, 2], [21.6, 16.0, 2], [28.9, 13.5, 2], [30.3, 15.1, 2], [32.0, 11.7, 2]], "BEB_cross_section_Å²": {"12 eV": 0.32, "15 eV": 1.81, "20 eV": 5.02, "30 eV": 9.2, "50 eV": 12.4, "70 eV": 12.8, "100 eV": 12.2, "200 eV": 9.3, "500 eV": 5.27, "1000 eV": 3.14}, "its_peak": {"eV": 68, "Å²": 12.8}, "BEB_rate_coefficient_for_Maxwellian_electrons_m³_per_s": {"kT = 2 eV": {"value": 2.7e-16, "with_the_methods'_highest_and_lowest_ionisation_energies": [2.7e-16, 2.9e-16]}, "kT = 3 eV": {"value": 2.5e-15, "with_the_methods'_highest_and_lowest_ionisation_energies": [2.4e-15, 2.6e-15]}, "kT = 5 eV": {"value": 1.7e-14, "with_the_methods'_highest_and_lowest_ionisation_energies": [1.7e-14, 1.8e-14]}, "kT = 10 eV": {"value": 9.2e-14, "with_the_methods'_highest_and_lowest_ionisation_energies": [9.1e-14, 9.3e-14]}}, "on_G₀W₀'s_levels": {"G₀W₀_levels_[binding_eV,kinetic_eV,electrons,make-up]": [[10.3, 21.4, 2, "30% Cl 3p, 27% Br 4p"], [11.2, 21.3, 4, "70% Br 4p, 28% Cl 3p"], [12.1, 25.2, 2, "96% Cl 3p"], [12.8, 22.1, 4, "78% Cl 3p"], [14.2, 17.8, 2, "56% Cl 3p, 27% P 3p"], [14.9, 19.1, 2, "39% Cl 3p, 29% Br 4p"], [15.3, 21.7, 2, "67% Cl 3p, 21% P 3p"], [19.5, 16.3, 2, "38% P 3s, 25% Cl 3p"], [24.9, 13.9, 2, "74% Br 4s"], [25.7, 15.2, 2, "87% Cl 3s"], [27.2, 11.4, 2, "58% Cl 3s, 23% P 3s"]], "BEB_cross_section_Å²": {"12 eV": 0.451, "15 eV": 2.38, "20 eV": 6.01, "30 eV": 10.6, "50 eV": 14.0, "70 eV": 14.3, "100 eV": 13.5, "200 eV": 10.2, "500 eV": 5.72, "1000 eV": 3.4}, "its_peak": {"eV": 64, "Å²": 14.3}, "BEB_rate_coefficient_for_Maxwellian_electrons_m³_per_s": {"kT = 2 eV": 3.4e-16, "kT = 3 eV": 3.1e-15, "kT = 5 eV": 2.1e-14, "kT = 10 eV": 1.1e-13}, "agreement": "Its first level, at 10.29 eV, is 1% above ωB97M-V's vertical ionisation energy without its spin–orbit shift. Its peak is 12% above that on Hartree–Fock's levels, and its rate at kT = 3 eV is 25% above theirs."}, "in_ωB97M-V": {"dipole_moment_D": 0.54, "mean_polarisability_Å³": 11.5}, "atoms_in_ωB97X-D3(BJ)_Å": "P 0.000 0.000 0.000; Cl 1.655 -1.003 -0.641; Cl 0.805 1.844 0.328; Br -0.136 -0.742 2.076", "run_times": ["ωB97X-D3(BJ) relaxations of a neutral species, with its vibrations, and its single points in four functionals and with spin–orbit coupling, and its ions at that structure, its Hartree–Fock orbitals and its dipole in small fields, in PySCF (4 atoms): 245 s on 4 vCPUs (AMD EPYC).", "ωB97X-D3(BJ) single points of a neutral and its cation, with the neutral's Hartree–Fock orbitals and G0W0 levels, in PySCF (4 atoms): 59 s on 4 vCPUs (Intel Xeon)."]}